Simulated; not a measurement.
{"formula": "Ru5Al4Sn", "space_group": "P4/mmm", "property": "Mössbauer parameters", "of": {"nucleus": "119Sn"}, "method": {"name": "r²SCAN", "program": "dft", "known_error": "In our tests its isomer shifts missed 27 measured ones by 0.12 mm/s on average, and its splittings were typically a quarter off, and too large for tin(II)."}, "notes": ["The parameters are for atoms at rest. Velocities are for the γ ray of 23.87 keV. The splitting has the sign of eQVzz, for the excited level's tabulated quadrupole moment Q of −132 mb (Stone, IAEA, INDC(NDS)-0833, 2021).", "The isomer shift is against CaSnO₃ or SnO₂, from the density at the nucleus by a straight line that is fitted to the measured shifts of 27 sites. How well it ranks similar crystals hasn't been tested.", "Spin–orbit coupling is left out, which can move the gradients at and beside Sn. In our tests it moved some heavy elements' by next to nothing, and Bi's in Bi₂Se₃ by over half."], "values": {"sites": {"Sn": {"isomer_shift_mm_per_s": 1.09, "quadrupole_splitting_mm_per_s": 0.19, "Vzz_1e21_V_per_m2": -2.28, "asymmetry": 0, "Vzz_axis": "along c"}}}, "structure": {"cell": {"a": 3.032, "c": 15.09}, "sites": [["Ru", "1a", 0, 0, 0], ["Ru", "2g", 0, 0, 0.1946], ["Ru", "2g", 0, 0, 0.3912], ["Al", "2h", 0.5, 0.5, 0.0973], ["Al", "2h", 0.5, 0.5, 0.2906], ["Sn", "1d", 0.5, 0.5, 0.5]], "relaxed_in": "r²SCAN", "starting_structure": "a calculated one from the Alexandria database"}, "ground_state": {"method": "r²SCAN", "program": "dft", "energy_above_hull_meV_per_atom": 22, "magnetic_order": "none"}, "notes_on_the_results": {"notes": ["By Löwdin's projections, Sn's valence shell holds 1.10 s and 2.58 p electrons, of which the p orbital along the axis of Vzz holds 0.87 electrons, and the two across it 0.86 each on average. These counts move charge from anions to cations, so they compare only between sites with like neighbours, and to about 0.03 electron. In our tests an imbalance of under 0.2 electron followed the gradient poorly. In a few test crystals an s electron was worth about +3.6 mm/s of shift, and a p electron −0.4."]}, "run_times": {"this_property": ["r²SCAN single point with electric field gradients (10 atoms, 2,888 k-points): 14 s on 16 vCPUs (AMD EPYC).", "r²SCAN single point with electric field gradients (10 atoms, 1,350 k-points): 26 s on 4 vCPUs (AMD EPYC).", "r²SCAN single point (10 atoms, 676 k-points): 21 s on 4 vCPUs (AMD EPYC).", "Together these used 6.9 vCPU-minutes."]}}